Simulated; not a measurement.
{"formula": "Y2SiO5", "space_group": "P2_1/c", "property": "dielectric response", "method": {"name": "r²SCAN perturbation theory, at 0 K", "program": "dft", "known_error": "In our tests against measurements, in r²SCAN, electronic permittivities of main-group and closed-shell compounds were typically 4% too high (65 crystals), and static ones under 20 were 4% off (85, mostly measured at room temperature)."}, "notes": ["The indices and the reflectance, at normal incidence, hold well below the gap and above the vibrations, and the polarisability is by Clausius and Mossotti's relation. A single permittivity is a mean over directions, and the single index and the reflectance follow from the mean electronic permittivity. The principal indices are listed lowest first, and the birefringence is their spread.", "Tensors have x along a and y in the plane of a and b, and a Born tensor is that of the atom at its site's listed position, with a row for each direction of the field. An element's sites are numbered in the structure's order.", "The listed frequencies are harmonic, at Γ and transverse, with each degenerate set given once. Stability away from Γ wasn't calculated.", "The remaining notes are on the crystal's structure and ground state.", "The gap in r²SCAN is typically 20 to 30% too narrow, by our tests."], "caution": "The crystal's structure or ground state is in some doubt; see the notes after the results.", "values": {"static_permittivity": 13.1, "electronic_permittivity": 3.51, "ionic_permittivity": 9.58, "refractive_index": 1.87, "principal_refractive_indices": [1.857, 1.872, 1.887], "birefringence": 0.03, "reflectance_below_the_gap": 0.092, "electronic_polarisability_Å3_per_formula_unit": 10.9, "static_permittivity_tensor": [[12.2, 0, 0.7], [0, 13.5, 0], [0.7, 0, 13.5]], "electronic_permittivity_tensor": [[3.47, 0, 0.04], [0, 3.5, 0], [0.04, 0, 3.54]], "born_charges_e": [{"site": "Y1", "mean": 3.68, "tensor": [[3.31, 0.01, 0.09], [0.17, 3.77, 0.27], [0, 0.3, 3.95]]}, {"site": "Y2", "mean": 3.86, "tensor": [[4.09, -0.12, -0.18], [-0.05, 3.63, 0.04], [-0.11, 0.02, 3.86]]}, {"site": "Si", "mean": 3.19, "tensor": [[3.18, 0.24, 0.25], [0.07, 3.42, 0.04], [0.31, 0.06, 2.98]]}, {"site": "O1", "mean": -2.07, "tensor": [[-2.42, 0.3, -0.13], [0.37, -1.89, 0.06], [-0.08, 0.01, -1.91]]}, {"site": "O2", "mean": -2.43, "tensor": [[-2.4, -0.26, -0.2], [-0.28, -2.4, 0.02], [-0.14, 0.03, -2.47]]}, {"site": "O3", "mean": -2.11, "tensor": [[-2.02, -0.13, 0.19], [-0.16, -1.92, 0.35], [0.17, 0.42, -2.39]]}, {"site": "O4", "mean": -2.09, "tensor": [[-1.53, 0.1, -0.09], [0.05, -2.15, -0.19], [-0.14, -0.29, -2.59]]}, {"site": "O5", "mean": -2.04, "tensor": [[-2.22, 0.5, 0.06], [0.52, -2.46, -0.09], [-0.01, -0.06, -1.44]]}], "infrared_active_frequencies_cm-1": [113, 121, 127, 141, 144, 151, 173, 192, 193, 209, 212, 233, 246, 249, 250, 259, 263, 279, 285, 301, 305, 349, 366, 372, 385, 417, 430, 461, 463, 472, 484, 489, 491, 536, 551, 571, 575, 836, 843, 868, 879, 927, 930, 1003, 1033], "permittivity_that_each_adds": [0.14, 0.42, 0.01, 0.67, 0.16, 0.01, 0.29, 0.36, 0.52, 1.81, 0.06, 0.02, 0.14, 0.85, 0.8, 0.08, 0.19, 0.34, 0.01, 0.49, 0.05, 0.0, 0.13, 0.32, 0.5, 0.07, 0.19, 0.06, 0.0, 0.08, 0.0, 0.01, 0.16, 0.04, 0.07, 0.0, 0.0, 0.02, 0.14, 0.09, 0.01, 0.11, 0.03, 0.11, 0.02], "other_optical_frequencies_cm-1": [74, 83, 114, 130, 132, 139, 143, 149, 161, 185, 186, 218, 218, 223, 225, 235, 249, 259, 260, 293, 293, 298, 315, 323, 346, 364, 383, 384, 405, 421, 433, 460, 461, 499, 506, 528, 553, 555, 566, 588, 845, 855, 872, 881, 921, 954, 1018, 1044], "highest_polar_longitudinal_frequency_cm-1": 1067}, "measured": ["Measured on Y2SiO5 (C2/c): electronic permittivity 3.11 (least principal value, infrared generalized ellipsometry).", "Measured on Y2SiO5 (C2/c): electronic permittivity 3.16 (greatest principal value, infrared generalized ellipsometry).", "Measured on Y2SiO5 (C2/c): highest zone-centre phonon 970.5 cm⁻¹ (infrared generalized ellipsometry).", "Measured on Y2SiO5 (phase not stated): refractive index 1.8 (single crystal, at 420 nm).", "Measured on Y2SiO5 (C2/c): refractive index 1.785 (single crystal, at 633 nm, printed as n_xy).", "Measured on Y2SiO5 (C2/c): static permittivity 11.47 (greatest principal value, infrared generalized ellipsometry).", "Measured on Y2SiO5 (C2/c): static permittivity 10.96 (middle principal value, infrared generalized ellipsometry).", "Measured on Y2SiO5 (C2/c): static permittivity 9.8 (least principal value, infrared generalized ellipsometry)."], "structure": {"cell": {"a": 9.051, "b": 6.872, "c": 6.689, "beta": 106.13}, "sites": [["Y", "4e", 0.0268, 0.1253, 0.2325], ["Y", "4e", 0.3763, 0.1394, 0.0621], ["Si", "4e", 0.2995, 0.5884, 0.0277], ["O", "4e", 0.1153, 0.6352, 0.9922], ["O", "4e", 0.1139, 0.119, 0.94], ["O", "4e", 0.292, 0.0713, 0.3404], ["O", "4e", 0.3747, 0.0487, 0.728], ["O", "4e", 0.3961, 0.7188, 0.5216]], "relaxed_in": "r²SCAN", "starting_structure": "a calculated one from the Open Quantum Materials Database"}, "ground_state": {"method": "r²SCAN", "program": "dft", "energy_above_hull_meV_per_atom": 12, "magnetic_order": "none"}, "notes_on_the_results": {"notes": ["Of the 9.58 that the ions add to the mean permittivity, 1.81 comes from the vibration at 209 cm⁻¹ (kinetic energy 62% O and 28% Y), 0.85 from that at 249 cm⁻¹ (61% O, 28% Y and 11% Si) and 0.80 from that at 250 cm⁻¹ (61% Y and 32% O). The lowest vibration that adds 0.1 or more is at 113 cm⁻¹ (69% Y and 29% O), and adds 0.14. The polar vibrations' mean frequency, weighted by what each adds and taken over inverse squares, is 213 cm⁻¹.", "The lowest optical vibration's kinetic energy is 60% O, 28% Y and 11% Si, and the highest one's 60% O and 39% Si.", "The structure's symmetry forbids piezoelectricity.", "The remaining notes are on the crystal's structure and ground state.", "The crystal lies 12 meV per atom above another structure of this formula, a measured one (COD 1542007) in space group C2/c."]}, "run_times": {"this_property": ["r²SCAN DFPT Γ-point phonons, permittivity and Born charges with their ground state (32 atoms, 24 k-points, further k-points of its own for the field's response): 72 s on 16 vCPUs (AMD EPYC)."]}}